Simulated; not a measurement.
{"formula": "In4As3P", "space_group": "Pmm2", "property": "surface energy and band edges", "of": {"face": "(0 1 0)", "terminations": ["InAs, with InP at 2.09 Å beneath it as cut", "InAs, with InAs at 2.17 Å and InP at 4.27 Å beneath it as cut"]}, "method": {"name": "r²SCAN+rVV10 on a slab, with HSE06 for the band edges that are marked so", "program": "dft", "known_error": "In our tests on ten faces, ionisation energies were on average 0.4 eV off in HSE06 and 0.8 in r²SCAN, and up to 1.1 and 1.7 too low (MgO), and seven faces' affinities 0.3 and 0.4 eV off on average, and up to 0.9 and 1.2; the surface energy is untested."}, "notes": ["The cut breaks 7.8 In–As (2.62 to 2.64 Å) bonds per nm², for the two new faces together.", "The slab's two sides differ, so its energy and stress are their means, and any pair of numbers is in the order of the terminations.", "The slab is bare and stoichiometric. A learned potential (PET-OMat) chose its cut and starting positions, from which r²SCAN+rVV10 relaxed it, with its middle held. A reconstruction may have been missed."], "caution": "The crystal's structure or ground state is in some doubt; see the notes after the results.", "values": {"mean_surface_energy_J_per_m2": 0.7, "ionisation_energy_eV": [5.13, 5.09], "electron_affinity_eV": [4.8, 4.76], "ionisation_energy_hse06_eV": [5.27, 5.22], "electron_affinity_hse06_eV": [4.63, 4.58], "mean_tensile_surface_stress_averaged_over_directions_N_per_m": 0.6, "outer_atoms_move_out_from_slab_middle_A": [{"As": 0.29, "In": -0.48}, {"In": -0.45, "As": 0.26}]}, "structure": {"cell": {"a": 4.264, "b": 8.531, "c": 6.032}, "sites": [["In", "1a", 0, 0, 0], ["In", "1b", 0, 0.5, 0.0151], ["In", "2h", 0.5, 0.2559, 0.4998], ["As", "1c", 0.5, 0, 0.2544], ["As", "2g", 0, 0.2536, 0.7538], ["P", "1d", 0.5, 0.5, 0.2532]], "relaxed_in": "r²SCAN+rVV10", "starting_structure": "a calculated one from the Materials Project", "slab": {"atoms": 24, "thickness_A": 25.6, "surface_cell": {"a": 4.26, "b": 6.03, "gamma": 90.0}}}, "ground_state": {"method": "r²SCAN+rVV10", "program": "dft", "energy_above_hull_meV_per_atom": 2, "magnetic_order": "none"}, "notes_on_the_results": {"notes": ["Another cut of this face gives 0.75 J/m², as the mean of its two sides.", "The remaining notes are on the crystal's structure and ground state.", "In r²SCAN+rVV10, a gap as narrow as this crystal's is often half the real one, or less."]}, "run_times": {"this_property": ["The learned potential PET-OMat, first guess at the structure, which DFT may not use (8 atoms): 8 s on 4 vCPUs (AMD EPYC).", "The learned potential PET-OMat, screening and relaxations of candidate slabs, 3 runs (at most 128 atoms): from 32 s (1 face) to 3.5 min (13 faces) on 16 vCPUs, summing to 5.4 min.", "r²SCAN+rVV10 single point, 20 runs: from 16 s (16 atoms, 35 k-points, cell with vacuum) to 4.0 min (64 atoms, 49 k-points, cell with vacuum) on 16 vCPUs (AMD EPYC), summing to 20 min.", "r²SCAN+rVV10 single point, 6 runs: from 11 s (8 atoms, 140 k-points) to 38 s (16 atoms, 35 k-points, cell with vacuum) on 4 vCPUs, summing to 2.3 min.", "r²SCAN+rVV10 relaxation in a fixed cell (16 atoms, 24 k-points, cell with vacuum, 4 steps): 41 s on 4 vCPUs (Intel Xeon 6975P-C).", "r²SCAN+rVV10 relaxation in a fixed cell, 9 runs (cell with vacuum): from 22 s (16 atoms, 24 k-points, 5 steps) to 3.0 min (64 atoms, 9 k-points, 8 steps) on 16 vCPUs (AMD EPYC), summing to 10 min.", "r²SCAN+rVV10 single point with band energies, 5 runs (cell with vacuum): from 51 s (24 atoms, 35 k-points, bands at 26 k-points) to 3.2 min (64 atoms, 16 k-points, bands at 16 k-points) on 16 vCPUs (AMD EPYC), summing to 8.2 min.", "r²SCAN+rVV10 single point with band energies (8 atoms, 108 k-points, bands at 1 k-point): 15 s on 4 vCPUs (AMD EPYC).", "HSE06 single point with band energies (8 atoms, 108 k-points, bands at 3 k-points): 49 s on 16 vCPUs (AMD EPYC).", "HSE06 single point, 5 runs (cell with vacuum): from 3.9 min (16 atoms, 12 k-points) to 46 min (48 atoms, 4 k-points) on 16 vCPUs (AMD EPYC), summing to 1.8 h.", "Together these used 41 vCPU-hours.", "These runs were for 5 cuts of its faces together."]}}